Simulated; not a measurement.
{"formula": "CaCdGe", "space_group": "P-62m", "property": "Seebeck coefficient against doping and temperature", "of": {"carriers": "holes"}, "method": {"name": "Boltzmann equation at a constant relaxation time, on HSE06's bands with spin–orbit coupling, as our own script fitted them to its levels and r²SCAN's", "program": "The DFT code and BoltzTraP2 26.3.1", "known_error": "In our tests on five undoped semimetals at 300 K, it had the wrong sign in two, and missed the measured coefficients by 8 to 79 μV/K, while it gave another, Fe₂VAl, a false gap of about 1 eV. In later tests with the DFT code on ScAs and WSi₂, whose bands overlap by over 1 eV, it had the right signs, and missed their small coefficients by up to 7 μV/K. Our only test on a doped crystal whose bands overlap by over 0.1 eV in r²SCAN was Cu₃SbSe₄, which is really a semiconductor, and there it missed measured coefficients by up to 370 μV/K."}, "notes": ["BoltzTraP2 interpolated the bands from 357 k-points that symmetry leaves distinct, and misses further points near the edges by about 1 meV.", "Each mass is that of one parabolic band with as many holes and the same conductivity or Seebeck coefficient. Those are of the holes alone, and count the undoped crystal's own among them.", "The values without an axis are for grains of all orientations side by side.", "While one sign of carrier conducts, the coefficient depends on how the relaxation time changes with energy, and not on its length. The second set of values has scattering in proportion to the density of states, which in doped crystals missed measurements by more, nearly always falling short, and sometimes had the wrong sign. Among undoped semimetals it had the measured sign in CoSi, NbP, NbAs, TaAs and ScAs, but on r²SCAN's bands not in Fe₂VAl.", "Doping only moves the Fermi level in the static crystal's bands, which is crude at 10²¹ per cm³. Phonon drag and polarons are left out, and whether the crystal can be so doped or so heated isn't calculated."], "caution": "Some of these results are doubtful; see the notes after them.", "structure": {"cell": {"a": 7.305, "c": 4.472}, "sites": [["Ca", "3f", 0.4189, 0, 0], ["Cd", "3g", 0.7454, 0, 0.5], ["Ge", "1a", 0, 0, 0], ["Ge", "2d", "1/3", "2/3", 0.5]], "relaxed_in": "r²SCAN", "starting_structure": "a calculated one from the Materials Project"}, "values": {"net_doping_per_cm3": [1e+18, 1e+19, 1e+20, 1e+21], "seebeck_coefficient_microvolt_per_K": {"300 K": [-8, -6, 8, 18], "600 K": [-48, -42, 11, 38], "900 K": [-71, -66, -11, 59]}, "seebeck_coefficient_with_scattering_by_density_of_states_microvolt_per_K": {"300 K": [-4, -1, 9, 2], "600 K": [3, 3, 3, 6], "900 K": [4, 4, 2, 7]}, "seebeck_coefficient_by_axis_microvolt_per_K": {"a": {"300 K": [-1, 0, 11, 18], "600 K": [-57, -49, 14, 39], "900 K": [-85, -79, -16, 62]}, "c": {"300 K": [-13, -11, 6, 18], "600 K": [-40, -36, 8, 37], "900 K": [-56, -52, -6, 56]}}, "conductivity_over_relaxation_time_1e18_per_ohm_m_s": {"300 K": [13, 13, 13, 55], "600 K": [15, 15, 14, 55], "900 K": [20, 19, 18, 54]}, "conductivity_over_relaxation_time_by_axis_1e18_per_ohm_m_s": {"a": {"300 K": [8.9, 8.9, 9.4, 44], "600 K": [11, 11, 11, 43], "900 K": [15, 15, 14, 43]}, "c": {"300 K": [21, 21, 20, 79], "600 K": [24, 23, 22, 78], "900 K": [29, 29, 27, 76]}}, "undoped_seebeck_coefficient_microvolt_per_K": {"300 K": -8, "600 K": -49, "900 K": -71}, "undoped_seebeck_coefficient_with_scattering_by_density_of_states_microvolt_per_K": {"300 K": -4, "600 K": 2, "900 K": 4}, "undoped_seebeck_coefficient_by_axis_microvolt_per_K": {"a": {"300 K": -1, "600 K": -58, "900 K": -86}, "c": {"300 K": -14, "600 K": -41, "900 K": -57}}, "undoped_conductivity_over_relaxation_time_1e18_per_ohm_m_s": {"300 K": 13, "600 K": 15, "900 K": 20}, "undoped_conductivity_over_relaxation_time_by_axis_1e18_per_ohm_m_s": {"a": {"300 K": 8.9, "600 K": 11, "900 K": 15}, "c": {"300 K": 21, "600 K": 24, "900 K": 29}}, "undoped_carriers_of_each_sign_per_cm3": {"300 K": 4.4e+19, "600 K": 6.1e+19, "900 K": 9.5e+19}, "fermi_level_below_the_valence_band_top_eV": {"300 K": [0.08, 0.09, 0.18, 0.61], "600 K": [0.1, 0.1, 0.18, 0.6], "900 K": [0.12, 0.13, 0.19, 0.58]}, "conductivity_mass_in_electron_masses": {"300 K": [0.23, 0.24, 0.29, 0.51], "600 K": [0.27, 0.27, 0.31, 0.51], "900 K": [0.32, 0.32, 0.34, 0.52]}, "seebeck_mass_in_electron_masses": {"300 K": [0.31, 0.3, 0.28, 0.61], "600 K": [0.32, 0.32, 0.33, 0.64], "900 K": [0.36, 0.37, 0.39, 0.68]}, "highest_power_factor_over_relaxation_time_1e10_W_per_m_K2_s": {"300 K": 2.6, "600 K": 9.0, "900 K": 19}, "doping_at_that_power_factor_per_cm3": {"300 K": 5e+20, "600 K": 6e+20, "900 K": 1e+21}, "seebeck_coefficient_at_that_power_factor_microvolt_per_K": {"300 K": 29, "600 K": 51, "900 K": 59}, "overlap_of_these_bands_eV": 0.25}, "ground_state": {"method": "r²SCAN", "program": "dft", "energy_above_hull_meV_per_atom": 0, "magnetic_order": "none"}, "notes_on_the_results": {"notes": ["The bands are r²SCAN's, corrected by a fit to HSE06's own levels at 51 k-points. Near the edges the fit misses a point that is left out of it by about 6 meV, on average.", "The bands have an overlap of 0.25 eV, against an overlap of 0.28 eV in r²SCAN with spin–orbit coupling. A narrow gap or an overlap can change much with the method, and these results with it. HSE06 was made self-consistent on a thin k-mesh, which can widen a narrow gap by about 0.05 eV.", "Within 0.3 eV of their top, the valence bands have maxima at a point near k = (0.1, 0.02, 0) (one valley) and at a point near k = (0.05, 0, 0) (one valley, 0.27 eV lower). Here k is in the reciprocal axes of the conventional cell. Valleys with a barrier of under 15 meV between them count as one.", "If the real crystal has a gap, even HSE06 may leave it too narrow or closed, since the structure was relaxed without one, which can move the bonds that set it.", "The undoped crystal's own electrons and holes change the coefficient by 10 μV/K or more up to 10²⁰ per cm³ at 300 K, up to 10²⁰ at 600 K and up to 10²⁰ at 900 K, and the second set's often at heavier doping and lower temperature too. Those values, of which some even have their sign reversed, hang on the overlap, and on giving electrons and holes the same relaxation time.", "The undoped values hang on the overlap, and the coefficient above all on the assumption that electrons and holes have the same relaxation time. At 600 and 900 K the two sets disagree even in its sign, so the bands alone don't settle it.", "The highest power factor is sought among the dopings of 10¹⁷ to 10²¹ per cm³ that give the coefficient the carriers' own sign, and leave the Fermi level within 0.5 eV of the overlap. At 900 K it is still rising at one of those limits. At 300, 600 and 900 K its coefficient is under 100 μV/K in size, so the carriers' own conduction of heat would leave a poor thermoelectric."]}, "run_times": {"this_property": ["r²SCAN+SOC single point with band energies, 7 runs (9 atoms, 324 k-points): from 14 s (bands at 9 k-points) to 47 s (bands at 91 k-points) on 16 vCPUs, summing to 4.4 min.", "Gaussian-process model of a hybrid's correction to the bands, 4 runs: 2 to 3 s each on 4 vCPUs (AMD EPYC), summing to 10 s.", "HSE06+SOC single point with band energies, 4 runs (9 atoms, 36 k-points, light settings): from 2.8 min to 6.2 min (both of those: bands at 9 k-points) on 16 vCPUs, summing to 16 min.", "BoltzTraP2, band interpolation and Boltzmann transport (9 atoms, 16 bands, 357 irreducible k-points): 24 s on 4 vCPUs (AMD EPYC).", "BoltzTraP2, band interpolation and search for valleys (9 atoms, 16 bands, 357 irreducible k-points): 18 s on 4 vCPUs (AMD EPYC).", "Together these used 5.5 vCPU-hours."]}}